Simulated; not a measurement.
{"film": "amorphous In–Zn oxide (In:Zn = 1:3)", "defect": "one added H", "method": "Plane-wave PAW DFT in VASP 6.6.1, with the potentials In_d, Ga_d_GW, Zn, O and H, at 450 eV, in a periodic amorphous cell of about 72 metal atoms, made self-consistent at the one k-point (¼, ¼, ¼). Each run begins with a rough one in PBEsol, which in a charged cell gives a BRMIX warning, as it starts from neutral atoms. Every run is a single point at a structure that r²SCAN relaxed in our DFT code, in a cell that a learned potential had quenched. A defect's structure is a minimum from a search about one site. It needn't be the lowest there, nor its charge the stable one. The cell has one defect for about 100 O, and a uniform background cancels any charge. Its O are matched to the perfect film's by the least movement, which also names any vacant site, and a distance from the defect is from the nearest of that site and its H. The O K edge is the absorption of X-rays by one O's 1s electron, in the dipole approximation, as the mean of three polarisations. The cell is made self-consistent, without spin, with a whole 1s electron or half of one taken from that O and from the cell, in the meta-GGA r²SCAN or LAK. With that density held, the empty levels are found at four special k-points. A line's energy is its level, plus the cost in total energy of the whole hole in the same functional, plus one constant for each method, which puts crystalline ZnO's highest peak at 537.6 eV, the median of seven published spectra, which span 1.1 eV. Lines are Gaussians, 1 eV wide at half height, and there are no vibrations or excitations of a second electron. Everything is for 528 to 548 eV. The edge is where the cross-section first reaches 0.25 Mb, the mean energy is weighted by it, and a peak is a maximum that stands out by 3% of the highest. An initial-state shift is the depth of r²SCAN's 1s level with no hole, less the mean in the perfect cell. For that, the levels of the half of the atoms that lie furthest from the defect are aligned with the perfect cell's. The O is the hydroxyl's, or at a vacancy the one within 4 Å whose level the vacancy changes most, up or down. It's compared with the O at the same site of the perfect film. A film's spectrum would be the mean over all its O. The initial-state shifts aren't corrected for the charged defect's periodic images or background. In, Ga and Zn count as bonded to O within 2.65, 2.35 and 2.5 Å, and to H within 2.45, 2.2 and 2.25, and H to O within 1.3.", "film's_making": "The film is modelled by 7 cubic, periodic and stoichiometric cells of 153 atoms, with no surface and no hydrogen of their own. A learned potential cooled each from a melt, at 30 K/ps from 1,900 to 700 K, at no pressure. Most compositions were cooled more slowly, but those like this one then tend to crystallise. 3 more of this film's cells were dropped for beginning to crystallise. r²SCAN relaxed the cells to zero pressure, though a cube keeps a shear stress of about 1 GPa, and aged them: it put a vacancy (neutral, and +2) or a proton at each O, or a hydride beside each metal atom, relaxed, undid that and relaxed again, and kept any form that was over 0.04 eV lower with no O–O or metal–metal bond. A wider search can still find lower ones. A sputtered or ALD film isn't made so, and its structure may differ.", "known_errors": "At three sites in r²SCAN with a whole hole, a 3×3×3 mesh in place of the four k-points changed the cross-section by 1% on average, and moved the edge and peaks by at most 0.1 eV, though a faint peak can come or go. No larger cell was tried, and no second code has repeated a spectrum.", "lab_check": "Six measured peaks of crystalline β-Ga₂O₃, In₂O₃ and Mg(OH)₂ were compared with our nearest ones. On the scale that we had fixed beforehand, from the highest peaks of ZnO and MgO, r²SCAN's with a whole hole were 1.0 eV off on average, or 30% of the peaks' spacing, which misses our bar of 15%. That matched different peaks of MgO, so after seeing the spectra we set the scale here on ZnO alone. On it the miss is 0.5 eV (15%) with a whole hole in either functional, which is no fresh test. Half a hole does as well on the oxides, but gives no separate first peak in the hydroxide. The heights weren't checked, and we found no measured spectrum of a film like these or of a defect.", "series": "O K edges: added H atoms in amorphous In–Zn oxide (In:Zn = 1:3)", "cell": {"name": "cell 5, site 72", "atoms_with_no_defect": "In18 Zn54 O81", "side_Å": 12.4, "film's_density_g/cm³": 6.03}, "charge": "+1", "hydrogen_is": "a hydroxyl", "atoms_within_4_Å_of_the_defect_or_described_below,_by_their_numbers_in_this_cell,_xyz_in_Å": "H 153: 0.00 0.00 0.00; O 143: 0.09 -0.63 0.80; O 127: 0.10 0.88 -1.28; Zn 42: 0.21 0.96 2.10; Zn 23: 0.77 -0.70 -2.21; In 10: -1.37 -2.17 0.38; In 3: 1.98 1.72 -1.02; In 15: 1.86 -2.08 0.68; O 120: -0.91 2.33 1.42; O 150: 2.26 -1.40 -1.35; O 126: 2.04 1.57 1.92; Zn 50: -1.32 1.78 -2.41; O 73: -3.15 -1.00 -0.04; O 74: 0.33 -3.40 0.25; Zn 37: -0.56 3.55 -0.08; O 106: -1.85 -2.83 -1.65; O 97: 3.58 -0.88 1.04; O 77: -0.60 0.36 3.76; O 142: -0.22 -1.02 -3.72; O 147: -2.58 0.35 -2.93; O 75: 1.41 3.63 -0.68; Zn 35: -3.18 -1.30 -1.95; Zn 52: -2.79 2.20 1.80", "O": "atom 143", "is": "a hydroxyl's O", "neighbours_(and_how_many_O_each_metal_has)": "Zn at 2.06 Å (4 O), In at 2.16 Å (5 O), In at 2.30 Å (6 O); H at 1.019 Å", "from_the_defect_Å": 1.02, "in_the_perfect_film": "Zn at 1.96 Å (4 O), In at 2.08 Å (5 O), In at 2.15 Å (6 O), Zn at 2.26 Å (4 O)", "moved_from_there_Å": 0.27, "initial-state_shift_in_r²SCAN_eV": 0.98, "of_which_the_change_from_the_perfect_film_eV": 1.02, "absorption_in_the_perfect_film": {"cross-section_in_Mb_at_every_0.5_eV_from_528_eV": {"r²SCAN, whole hole": "0.00 0.00 0.00 0.00 0.01 0.03 0.10 0.24 0.42 0.56 0.74 0.95 1.07 1.00 0.88 0.73 0.60 0.59 0.65 0.72 0.69 0.59 0.56 0.57 0.57 0.58 0.61 0.60 0.53 0.44 0.37 0.32 0.26 0.23 0.24 0.26 0.26 0.25 0.25 0.26 0.28", "r²SCAN, half a hole": "0.00 0.00 0.00 0.01 0.02 0.07 0.17 0.30 0.42 0.55 0.71 0.93 1.12 1.15 0.99 0.79 0.74 0.75 0.82 0.89 0.81 0.74 0.71 0.69 0.68 0.74 0.81 0.78 0.67 0.55 0.47 0.37 0.30 0.29 0.31 0.30 0.28 0.27 0.27 0.28 0.32", "LAK, whole hole": "0.00 0.00 0.00 0.00 0.01 0.04 0.11 0.27 0.43 0.58 0.76 0.93 1.02 0.98 0.86 0.71 0.58 0.56 0.62 0.69 0.66 0.57 0.53 0.54 0.55 0.56 0.59 0.58 0.50 0.42 0.35 0.31 0.27 0.24 0.24 0.26 0.25 0.25 0.25 0.25 0.28"}, "peaks_in_eV_(and_Mb)": {"r²SCAN, whole hole": "534.0 (1.07), 537.6 (0.72), 541.2 (0.61)", "r²SCAN, half a hole": "534.3 (1.16), 537.5 (0.89), 541.1 (0.81)", "LAK, whole hole": "534.0 (1.03), 537.6 (0.69), 541.1 (0.59)"}, "edge_eV": {"r²SCAN, whole hole": 531.52, "r²SCAN, half a hole": 531.31, "LAK, whole hole": 531.46}, "mean_energy_eV": {"r²SCAN, whole hole": 538.08, "r²SCAN, half a hole": 538.24, "LAK, whole hole": 538.05}}, "absorption_with_the_defect": {"cross-section_in_Mb_at_every_0.5_eV_from_528_eV": {"r²SCAN, whole hole": "0.00 0.00 0.00 0.00 0.00 0.00 0.00 0.00 0.02 0.07 0.20 0.35 0.46 0.60 0.75 0.83 0.82 0.83 0.80 0.79 0.87 1.02 1.27 1.49 1.30 1.01 0.82 0.65 0.54 0.50 0.45 0.38 0.33 0.32 0.30 0.25 0.22 0.22 0.26 0.27 0.27", "r²SCAN, half a hole": "0.00 0.00 0.00 0.00 0.00 0.00 0.00 0.01 0.05 0.13 0.23 0.33 0.43 0.55 0.70 0.79 0.82 0.78 0.73 0.78 0.82 0.82 0.90 0.99 1.13 1.29 1.43 1.33 1.12 0.94 0.72 0.56 0.50 0.45 0.38 0.30 0.28 0.31 0.32 0.31 0.34", "LAK, whole hole": "0.00 0.00 0.00 0.00 0.00 0.00 0.00 0.00 0.02 0.06 0.18 0.33 0.45 0.57 0.73 0.83 0.83 0.84 0.82 0.79 0.84 0.99 1.24 1.48 1.27 0.96 0.79 0.65 0.54 0.50 0.46 0.39 0.34 0.31 0.30 0.26 0.22 0.22 0.25 0.27 0.27"}, "peaks_in_eV_(and_Mb)": {"r²SCAN, whole hole": "536.4 (0.83), 539.5 (1.49)", "r²SCAN, half a hole": "536.0 (0.82), 541.0 (1.43)", "LAK, whole hole": "536.5 (0.84), 539.5 (1.48)"}, "edge_eV": {"r²SCAN, whole hole": 533.17, "r²SCAN, half a hole": 533.1, "LAK, whole hole": 533.24}, "mean_energy_eV": {"r²SCAN, whole hole": 539.32, "r²SCAN, half a hole": 539.9, "LAK, whole hole": 539.35}}, "change_from_the_perfect_film_eV": {"edge": {"r²SCAN, whole hole": 1.66, "r²SCAN, half a hole": 1.79, "LAK, whole hole": 1.78}, "mean energy": {"r²SCAN, whole hole": 1.23, "r²SCAN, half a hole": 1.66, "LAK, whole hole": 1.3}}, "run_times": ["r²SCAN ground state, with core levels and field gradients, in VASP, 2 runs (153 to 154 atoms): 571 to 604 s each on 16 vCPUs (AMD EPYC).", "r²SCAN single point with a core hole, and its absorption at that density, in VASP, 2 runs (153 to 154 atoms): 1,135 to 1,814 s each on 16 vCPUs (AMD EPYC, Intel Xeon).", "r²SCAN single point with half a core hole, and its absorption at that density, in VASP, 2 runs (153 to 154 atoms): 1,365 to 1,681 s each on 16 vCPUs (AMD EPYC).", "LAK single point with a core hole, and its absorption at that density, in VASP, 2 runs (153 to 154 atoms): 1,436 to 1,977 s each on 16 vCPUs (AMD EPYC, Intel Xeon).", "LAK ground state, with core levels and field gradients, in VASP, 2 runs (153 to 154 atoms): 523 to 657 s each on 16 vCPUs (AMD EPYC, Intel Xeon)."]}